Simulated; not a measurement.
{"formula": "CaLaPdGe2", "space_group": "C2/m", "property": "orbital make-up of the electronic states", "method": {"name": "r²SCAN, with Löwdin's projections of the states", "program": "our DFT code", "known_error": "In our tests on 61 crystals, our DFT code and VASP agreed within 0.05 eV on a centre and 1 point on a share nine times in ten, but another choice of orbitals often changes a share by 10 to 60% of itself, and typically moves a centre by 0.1 eV, or by 0.3 for an early metal's d and 0.7 for a metal's p."}, "notes": ["Our DFT code projects the states on free atoms' orbitals, made orthogonal by Löwdin's method, and our own script averages over energy, so counts and shares are approximate.", "A shell's centre is the mean energy of the middle 80% of its filled states, over all its element's atoms, and its marks are the means around their 10% and 90% points. Its count includes its share of the bonds, so a formally empty shell has one too.", "Energies are from the Fermi level, and states are counted down to −12 eV, or −17 for La 5d, Ge 4s and Ge 4p. A shell may have gaps between its marks, so its centre is a mean and needn't be a level. Weight in a distant band can pull a mark far out, and the centre too.", "Densities of states are of both spins, and are converged to about 5%, except beside narrow peaks and in dips. Those at the Fermi level are averaged over about 0.1 eV, so beside a steep edge they take in its tail.", "The rest of the states lies in shells that aren't named, such as most elements' outer s, or in no orbital, as between the atoms. Most metals' empty p shells aren't projected on, so their neighbours' counts and shares take in part of that weight.", "The empty d shell of Ca is projected on for the shares, and not for the counts.", "The d shells of Ca and La are wide enough to take in part of the neighbours' states, so their weight in the filled states and at the Fermi level can be too high.", "The f shell of La is empty in the free atom, so its count is mixed in from other states, and its weight in the filled states and at the Fermi level depends much on the projection."], "caution": "The crystal's structure or ground state is in some doubt; see the notes after the results.", "values": {"filled_shells": {"La 5d": {"electrons_per_atom": 2.1, "centre_eV": -2.25, "lower_mark_eV": -7.0, "upper_mark_eV": -0.4}, "La 4f": {"electrons_per_atom": 0.2, "centre_eV": -1.63, "lower_mark_eV": -4.8, "upper_mark_eV": -0.3}, "Pd 4d": {"electrons_per_atom": 9.3, "centre_eV": -3.17, "lower_mark_eV": -4.1, "upper_mark_eV": -1.8}, "Ge 4s": {"electrons_per_atom": 1.5, "centre_eV": -8.43, "lower_mark_eV": -9.9, "upper_mark_eV": -4.6}, "Ge 4p": {"electrons_per_atom": 3.1, "centre_eV": -2.35, "lower_mark_eV": -4.9, "upper_mark_eV": -0.6}}, "states_at_the_fermi_level_per_eV_per_atom": 0.41, "mean_states_per_eV_per_atom_in_ranges_from_the_fermi_level": {"−1.5 to 0 eV": 0.56, "−0.3 to 0 eV": 0.37, "0 to 0.3 eV": 0.46, "0 to 1.5 eV": 0.48}, "shares_at_the_fermi_level_percent": {"Ge 4p": 35, "La 5d": 30, "Ca 3d": 13, "Pd 4d": 11, "La 4f": 3, "Ge 4s": 1, "the rest": 7}, "states_at_the_fermi_level_per_eV_per_atom_of_its_element": {"Ca 3d": 0.26, "La 5d": 0.62, "La 4f": 0.053, "Pd 4d": 0.22, "Ge 4s": 0.011, "Ge 4p": 0.36}}, "structure": {"cell": {"a": 10.791, "b": 4.473, "c": 10.821, "beta": 118.11}, "sites": [["Ca", "4i", 0.0256, 0, 0.3396], ["La", "4i", 0.1936, 0, 0.1153], ["Pd", "4i", 0.2652, 0, 0.6512], ["Ge", "4i", 0.3651, 0, 0.4401], ["Ge", "4i", 0.4859, 0, 0.1133]], "relaxed_in": "r²SCAN", "starting_structure": "a calculated one from the Open Quantum Materials Database"}, "ground_state": {"method": "r²SCAN", "program": "our DFT code", "energy_above_hull_meV_per_atom": 63, "magnetic_order": "none"}, "notes_on_the_results": {"notes": ["Within 1.5 eV of the Fermi level the density of states, per eV and atom and averaged over about 0.1 eV, is highest (0.80) at the upper end of that range. Within 1.5 eV of the Fermi level it is lowest (0.15) at +1.20 eV.", "The remaining notes are on the crystal's structure and ground state.", "The crystal lies 63 meV per atom above another structure of this formula, one from OQMD in space group C2/m too but with its atoms arranged differently."]}, "run_times": {"this_property": ["Our DFT code, r²SCAN single point with density of states, 2 runs (10 atoms, 9×9×9 k-mesh, 16×16×16 k-mesh for the density of states): 2.1 to 2.6 min each on 16 vCPUs (Intel Xeon).", "Of these, the runs added for the analysis of the shells (methods run: r²SCAN) used 34 vCPU-minutes.", "Of these, the runs added for the analysis of the Fermi level (methods run: r²SCAN) used 41 vCPU-minutes.", "A calculation may also rest on runs that weren't added for it."]}}